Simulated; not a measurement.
{"formula": "Zr5Ti5Ge6", "space_group": "Amm2", "property": "Bader charges", "method": {"name": "r²SCAN, with Bader's analysis of the density", "program": "our DFT code", "known_error": "In our tests on over 100 crystals, our DFT code's and VASP's mean charges of an element differed by 0.01 e in the median, and by about 0.3 e at most, in perchlorates, where our DFT code's match a calculation with all the electrons."}, "notes": ["Sites are numbered by element in the order of the structure's list, and are given only where an element's atoms differ by 0.05 e or more.", "A Bader charge is not an oxidation state: in a salt it's usually smaller, and in an alloy it also counts how the atoms share the space.", "Our own script averages the atoms' charges, and gives any maximum of the density on a bond between two like atoms of a non-metal or metalloid to those atoms.", "Electrons between the atoms, as in an electride, count as an atom's unless the density has a maximum there."], "values": {"mean_charges_e": {"Zr": 1.14, "Ti": 1.08, "Ge": -1.85}, "charges_of_unlike_sites_e": {"Zr1": 1.07, "Zr2": 1.15, "Zr3": 1.16, "Ti1": 1.14, "Ti2": 1.07}, "mean_basin_volumes_Å3": {"Zr": 17.1, "Ti": 11.8, "Ge": 23.4}}, "structure": {"cell": {"a": 5.36, "b": 13.459, "c": 7.891}, "sites": [["Zr", "2a", 0, 0, 0], ["Zr", "4d", 0, 0.1232, 0.3801], ["Zr", "4e", 0.5, 0.1247, 0.131], ["Ti", "2b", 0.5, 0, 0.5186], ["Ti", "8f", 0.2504, 0.1673, 0.7563], ["Ge", "2a", 0, 0, 0.6513], ["Ge", "2b", 0.5, 0, 0.8555], ["Ge", "4d", 0, 0.1988, 0.0576], ["Ge", "4e", 0.5, 0.1936, 0.456]], "relaxed_in": "r²SCAN", "starting_structure": "a calculated one from the Alexandria database"}, "ground_state": {"method": "r²SCAN", "program": "our DFT code", "energy_above_hull_meV_per_atom": 12, "magnetic_order": "none"}, "run_times": {"this_property": ["Our DFT code, r²SCAN single point with Bader charges (16 atoms, 336 k-points): 31 s on 16 vCPUs (AMD EPYC)."]}}